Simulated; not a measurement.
{"formula": "Pt2FeGe", "space_group": "Fmmm", "property": "Bader charges", "method": {"name": "r²SCAN, with Bader's analysis of the density", "program": "our DFT code", "known_error": "In our tests on over 100 crystals, our DFT code's and VASP's mean charges of an element differed by 0.01 e in the median, and by about 0.3 e at most, in perchlorates, where our DFT code's match a calculation with all the electrons."}, "notes": ["A Bader charge is not an oxidation state: in a salt it's usually smaller, and in an alloy it also counts how the atoms share the space.", "Our own script averages the atoms' charges, and gives any maximum of the density on a bond between two like atoms of a non-metal or metalloid to those atoms.", "Electrons between the atoms, as in an electride, count as an atom's unless the density has a maximum there.", "The values leave out spin–orbit coupling.", "The remaining notes are on the crystal's structure and ground state.", "r²SCAN puts the magnetic metals Cr, Fe and Co too low in energy beside many of their compounds, so one that has been made can seem unstable, most of all where that element is among its competing phases.", "r²SCAN can give a metal moments that are too large, or that the real one lacks, and can choose the wrong order."], "values": {"mean_charges_e": {"Pt": -0.61, "Fe": 0.69, "Ge": 0.53}, "mean_basin_volumes_Å3": {"Pt": 17.8, "Fe": 10.4, "Ge": 12.2}}, "structure": {"cell": {"a": 7.275, "b": 7.724, "c": 8.272}, "sites": [["Pt", "8f", 0.25, 0.25, 0.25], ["Pt", "8h", 0, 0.1956, 0], ["Fe", "8g", 0.3274, 0, 0], ["Ge", "8i", 0, 0, 0.2408]], "relaxed_in": "r²SCAN", "starting_structure": "a calculated one from the Alexandria database"}, "ground_state": {"method": "r²SCAN", "program": "our DFT code", "energy_above_hull_meV_per_atom": 121, "magnetic_order": "antiferromagnetic"}, "run_times": {"this_property": ["Our DFT code, r²SCAN single point with Bader charges (16 atoms, 392 k-points, spin-polarised): 54 s on 16 vCPUs (AMD EPYC)."]}}